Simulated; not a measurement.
{"formula": "Ag2VCl5", "space_group": "Imm2", "property": "magnetic ground state among collinear orders", "method": {"name": "r²SCAN+U+rVV10 (U = 1 eV on V)", "program": "dft", "known_error": "On oxides and halides with a U in our tests, it told rightly whether a magnet has a net moment or is an antiferromagnet in 158 of 184, missed measured ordered moments by 0.3 μB on average, and gave an order to 10 of 11 that really have none. Its competing phases and elements may have used any of our builds. Put on one zero, their energies agreed within 0.13 meV per atom in nine of ten, but about one magnetic run in fifty ended in another state."}, "notes": ["The moments are spins alone, and a site's is that within a sphere whose radius is about 0.4 of its atom's shortest bond.", "In our tests on five chlorides and bromides, the gap in r²SCAN with a U was up to 1.5 eV too narrow."], "caution": "Some of these results are doubtful; see the notes after them.", "structure": {"cell": {"a": 4.914, "b": 9.604, "c": 8.053}, "sites": [["Ag", "4d", 0, 0.2739, 0], ["V", "2a", 0, 0, 0.3228], ["Cl", "2a", 0, 0, 0.0288], ["Cl", "2a", 0, 0, 0.6066], ["Cl", "2b", 0, 0.5, 0.808], ["Cl", "4d", 0, 0.2503, 0.3267]], "relaxed_in": "r²SCAN+U+rVV10 (U = 1 eV on V)", "starting_structure": "a calculated one from the Alexandria database"}, "values": {"magnetic_order": "antiferromagnetic", "kind_of_order_is_decided_in_this_method": true, "net_moment_μB_per_formula_unit": 0.0, "site_moments_μB": {"V": [1.73, -1.73]}, "list_of_orders": [{"order": "the ground state's order (spins opposed in all of the V–V pairs at 4.92 Å and half at 6.72 Å)", "energy_meV_per_magnetic_atom": -5.3}, {"order": "parallel spins", "energy_meV_per_magnetic_atom": 0}, {"order": "spins opposed in none of the V–V pairs at 4.92 Å and half at 6.72 Å", "energy_meV_per_magnetic_atom": 0.2}, {"order": "spins opposed in none of the V–V pairs at 4.92 Å and all at 6.72 Å", "energy_meV_per_magnetic_atom": 1.0}]}, "ground_state": {"method": "r²SCAN+U+rVV10", "program": "dft", "energy_above_hull_meV_per_atom": 98}, "notes_on_the_results": {"notes": ["By their coarse meshes of k-points, the list's energies can be several meV off.", "The crystal's relaxation moved far from the starting structure.", "The crystal's relaxation began in space group Cm with 8 atoms in the primitive cell, and ended within 0.03 Å of the higher symmetry of space group Imm2.", "Spins are opposed in all of the V–V pairs at 4.91 Å and in half at 6.73 Å. The spins form alternating (101) layers, 4.2 Å apart. The pairs that Cl bridges at over 140° are V–Cl–V at 4.91 Å (174°), all opposed.", "This is the lowest state found from nine collinear starts. The list's distances and energies, per V, are from rougher runs with fewer k-points, on the structure relaxed from parallel spins. With the two compared states relaxed and with the full k-points, this state lies 5.6 meV per V below parallel spins. The list leaves out the state without moments, which lies at +1745.", "The electrons with a U may settle in several states, and this is the lowest that a search found in this cell."]}}